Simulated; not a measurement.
{"formula": "RbSrF3", "space_group": "P4/mbm", "property": "refractive index and optical absorption", "method": {"name": "r²SCAN by independent particles, moved to HSE06's gap, without excitons, local fields, phonons or spin–orbit coupling", "program": "dft", "known_error": "In our tests on 54 crystals with direct gaps over 1.2 eV, it missed the refractive index measured below the gap by 3% on average, while Abbe numbers were about a quarter too high, and absorption near the edge was often only half the measured."}, "notes": ["The onsets rest on HSE06's gap, which is too narrow in such halides, and leave out excitons, which lower a real edge and so take back part of that error. In our tests on five, that gap lay from 1.5 eV under the measured edge of absorption to 0.3 above it.", "The remaining notes are on the crystal's structure and ground state.", "The gap of a halide in r²SCAN is typically 25 to 35% too narrow, by our tests."], "values": {"refractive_index_at_long_wavelengths": 1.42, "electronic_permittivity": 2.02, "refractive_index_at_589_nm": 1.43, "birefringence_at_long_wavelengths": 0.003, "birefringence_at_589_nm": 0.003, "abbe_number": 97, "onset_of_direct_absorption_at_1_per_μm_eV": 8.17, "onset_above_band_gap_eV": 0.05, "onset_of_direct_absorption_at_10_per_μm_eV": 9.11, "direct_absorption_at_589_nm_per_μm": 0, "efficiency_of_an_ideal_solar_cell_0.5_μm_thick_by_direct_absorption_percent": 0.0}, "structure": {"cell": {"a": 6.504, "c": 4.773}, "sites": [["Rb", "2c", 0, 0.5, 0.5], ["Sr", "2a", 0, 0, 0], ["F", "2b", 0, 0, 0.5], ["F", "4g", 0.1785, 0.6785, 0]], "relaxed_in": "r²SCAN", "starting_structure": "a calculated one from the Alexandria database"}, "ground_state": {"method": "r²SCAN", "program": "dft", "energy_above_hull_meV_per_atom": 51, "magnetic_order": "none"}, "notes_on_the_results": {"notes": ["Every transition is moved up by 1.28 eV, which makes the least direct gap 8.12 eV, as in HSE06. That is also its band gap.", "The transition across r²SCAN's least direct gap, at Γ, is allowed: its Kane energy 2|p|²/m is 1.92 eV, as a mean over polarisations (2.9 across c and 0.00 along c). That is summed over the 2 transitions within about 0.03 eV of the lowest. Another strong transition lies only 0.09 eV higher, and isn't counted.", "The polarisations' onsets lie close together: their spread, from where one reaches 1 per μm to where all do, is 0.08 eV.", "Up to 15 eV, the mean ε₂, smoothed by 0.1 eV, has peaks of 1.8 at 11.2 eV and 2.4 at 12.4 eV.", "The remaining notes are on the crystal's structure and ground state.", "Another structure of this formula, one from OQMD in space group Pnma, lies 9 meV per atom below the crystal."]}, "run_times": {"this_property": ["HSE06 single point with band energies (10 atoms, 36 k-points, bands at 5 k-points): 10 s on 16 vCPUs (Intel Xeon).", "r²SCAN single point with independent-particle optics (10 atoms, 72 k-points, 36-point k-mesh for the optics, 96 bands, k·p interpolation between the k-points): 37 s on 4 vCPUs (Intel Xeon).", "r²SCAN single point with independent-particle optics (10 atoms, 72 k-points, 1 k-point for the optics, 39 empty bands): 9 s on 4 vCPUs (Intel Xeon).", "Together these used 5.7 vCPU-minutes."]}}